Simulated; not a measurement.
{"formula": "SrMgAu4Al2", "space_group": "R-3m", "property": "Mössbauer parameters", "of": {"nucleus": "197Au"}, "method": {"name": "r²SCAN", "program": "dft", "known_error": "Those of linear gold(I) were 11 to 38% too small, and those of square-planar gold(III) up to 1.9 mm/s off, most of all where the measured one is near zero."}, "notes": ["Spin–orbit coupling is left out, which can move the gradients at and beside Au. In our tests it moved some heavy elements' by next to nothing, and Bi's in Bi₂Se₃ by over half.", "The line was fitted to shifts from −1.47 to +2.45 mm/s, so one outside that range may be further off."], "structure": {"cell": {"a": 4.453, "c": 28.079}, "sites": [["Sr", "3a", 0, 0, 0], ["Mg", "3b", 0, 0, 0.5], ["Au", "6c", 0, 0, 0.134], ["Au", "6c", 0, 0, 0.4044], ["Al", "6c", 0, 0, 0.237]], "relaxed_in": "r²SCAN", "starting_structure": "a calculated one from the Alexandria database"}, "values": {"sites": {"Au1": {"isomer_shift_mm_per_s": null, "quadrupole_splitting_mm_per_s": 0.21, "Vzz_1e21_V_per_m2": 2.02, "asymmetry": 0, "Vzz_axis": "along c (towards a neighbouring Al)"}, "Au2": {"isomer_shift_mm_per_s": null, "quadrupole_splitting_mm_per_s": 1.27, "Vzz_1e21_V_per_m2": 12.0, "asymmetry": 0, "Vzz_axis": "along c (towards a neighbouring Mg)"}}}, "ground_state": {"method": "r²SCAN", "program": "dft", "energy_above_hull_meV_per_atom": 106, "magnetic_order": "none"}, "notes_on_the_results": {"notes": ["The parameters are for atoms at rest. Velocities are for the γ ray of 77.3 keV. The splitting has the sign of eQVzz, for the ground level's tabulated quadrupole moment Q of +547 mb (Stone, IAEA, INDC(NDS)-0833, 2021). A site's number counts its element's sites in the structure's order.", "At Au1 the isomer shift comes out as +3.42 mm/s.", "At Au2 the isomer shift comes out as +5.87 mm/s.", "By Löwdin's projections in the DFT code, Au1's d orbitals hold 9.71 electrons, and dxy + dx²−y² − (dxz + dyz)/2 − dz² is 0.00, with z along the axis of Vzz; Au2's d orbitals hold 9.66 electrons, and dxy + dx²−y² − (dxz + dyz)/2 − dz² is −0.06, with z along the axis of Vzz. These counts move charge from anions to cations, so they compare only between sites with like neighbours, and to about 0.03 electron. A positive imbalance makes Vzz more positive, but uneven p orbitals, which aren't counted, often outweigh it.", "The isomer shift is against a source in Pt, from the density at the nucleus by a straight line that is fitted to the measured shifts of 12 sites. It misses those by nearly a fifth of their range, so the shift isn't given as a value."]}, "run_times": {"this_property": ["r²SCAN single point with electric field gradients (8 atoms, 2,700 k-points): 37 s on 4 vCPUs (Intel Xeon).", "r²SCAN single point with electric field gradients on a coarser k-mesh as a check (8 atoms, 1,372 k-points): 40 s on 4 vCPUs (Intel Xeon).", "r²SCAN single point (8 atoms, 722 k-points): 29 s on 4 vCPUs (Intel Xeon).", "Together these used 7.1 vCPU-minutes."]}}